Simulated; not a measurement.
{"material": "amorphous SiO₂/largely crystalline HfO₂ with an oxide layer of 75% Dy and 25% Rb", "family": "dipole layers between amorphous silica and largely crystalline hafnia", "design": {"dopant": "Rb", "codopant": "Dy", "share": 75}, "added_cations_1e14_per_cm2": {"Dy": 5.44, "Rb": 1.81}, "method": "Learned potentials made this structure. NEP89 quenched the two films, and PET-MAD relaxed them, and then, with every mass set to 25 u, melted the middle of the stack at 5000 K, held it at 3200 K for 4.5 ps, cooled it to 1400 K in 9 ps and then to 100 K, and relaxed it. r²SCAN in our DFT code at 500 eV (PAW, Γ point, dipole correction) then relaxed it for up to 12 steps, towards 0.12 eV/Å. Atoms tagged 0 stayed where the potentials put them, and those tagged 2 moved as one body. The undoped stacks' and crystalline oxides' values were calculated beforehand in our DFT code, with the same PAW files. A threshold shift is the vacuum step of a blank, which is the same stack with a layer of HfO₂, less this stack's. The learned potential is poor for open 4f shells, so it melted Y in place of Dy, and only the DFT relaxation tells the two apart. There Dy is trivalent, with its 4f electrons held in the core, so their levels are left out of the gap.", "check_against_measurements": "This method missed its check: for six elements, differences between mean shifts were 0.32 V off, where 0.25 was allowed and predicting no change gives 0.44. That supports a large change's direction, and not its size. The other quantities are unchecked. Measured with Dy alone, in other stacks: about −0.25 V from a 1 nm cap, of which an unknown share reached the interface (Van Elshocht et al., Journal of Vacuum Science and Technology B 27, 209, 2009). No measured shift was compared for Rb.", "limits": "There is no silicon channel, gate metal or fixed charge, and the layer was put at the interface by hand. The potentials have no explicit long-range electrostatics. PET-MAD's energies favour large dipoles more than r²SCAN's do, so it probably exaggerates differences between layers. The slab's free faces can set its gap. The melt's height is fixed by an assumed volume for each oxide, which the added thickness mostly repeats.", "note": "This is one small glass. Its step scatters from glass to glass by 0.6 to 1.2 V, depending on the layer, so only the mean of many is a prediction. A state's shares are as our DFT code divides it among the atoms, and another division would give other shares.", "caution": "Some of these results are doubtful; see the notes after them.", "zero_of_the_shifts": "The blank only adds HfO₂ to HfO₂, which should shift nothing, yet its vacuum step lies 0.26 ± 0.05 V from that of the stack with no layer, for an unknown cause. So the zero of these shifts is unsure by about that much, and those from the blank were mostly more negative than the measured ones.", "threshold_shift_of_all_cells_V": {"mean": -0.789, "standard_error": 0.092, "cells": 127, "mean_from_the_stack_with_no_layer": -0.521}, "r2SCAN": {"vacuum_step_hafnia_less_silica_eV": 0.251, "slab_gap_eV": 3.564, "highest_filled_state_shares": {"O": 0.95, "Si": 0.0, "Hf": 0.04, "Dy": 0.02, "Rb": 0.0}, "lowest_empty_state_shares": {"O": 0.67, "Si": 0.19, "Hf": 0.01, "Dy": 0.09, "Rb": 0.04}, "threshold_shift_V": -2.174, "largest_force_left_eV_per_angstrom": 0.436, "dopants": {"Dy": {"effective_coordination_number": 4.89, "oxygen_bond_angstrom": 2.249, "share_of_its_oxygens_on_Si": 0.35, "share_of_its_oxygens_on_Hf": 0.55}, "Rb": {"effective_coordination_number": 5.59, "oxygen_bond_angstrom": 2.946, "share_of_its_oxygens_on_Si": 0.42, "share_of_its_oxygens_on_Hf": 0.5}}, "Si_O_Si_bridges": 45, "oxygens_on_one_Si": 6, "O_O_bonds": 0}, "structure_from_the_learned_potentials": {"cell_angstrom": [10.5, 10.5, 29.0], "elements": "O O O O O Si O Si O O O O Si O Si O Si O Si O O O O Si O Si Si Si O Si O O O Si O Si Si O Si Si O O Si O O Si O Si O O O O O O O Si Si O O O O Si O O O O O O Si O O Si O O O O Hf O Hf Hf Hf Hf O O O O O O O Hf O O O O O O Hf O Hf Hf O O O O O O Hf O O O O Hf O Hf O O O Hf O Hf O O O O Hf O O O O O Hf Hf Hf O O Hf Hf O O Hf O Hf Hf Hf Dy O Dy O Dy O Dy O Dy O O Rb O Dy O O O Rb", "tags": "111010001010100110011111111010010001111111010010001100111010000001000010112111222221212221211121221211112122112121212222221122122212111112112112111111111111111111", "positions_angstrom": [[4.066, 3.386, 12.045], [2.863, 7.69, 9.833], [8.012, 6.391, 11.978], [7.817, 4.798, 7.885], [10.031, 4.277, 12.151], [1.522, 1.25, 6.135], [5.402, 3.393, 7.628], [4.64, 0.647, 6.266], [6.486, 2.13, 12.366], [2.52, 8.545, 5.315], [4.015, 4.595, 9.663], [1.077, 5.396, 6.615], [4.296, 0.707, 9.328], [9.558, 6.74, 7.846], [8.636, 4.002, 6.729], [9.514, 0.95, 9.235], [4.47, 0.231, 13.657], [3.071, 0.876, 6.021], [10.462, 2.067, 8.488], [5.79, 10.171, 12.851], [5.472, 7.546, 11.027], [7.37, 6.658, 9.479], [5.035, 1.604, 14.411], [9.549, 5.794, 11.681], [9.66, 1.821, 11.711], [3.805, 7.491, 11.193], [6.446, 0.633, 11.687], [1.106, 8.886, 6.032], [0.076, 6.767, 12.408], [4.436, 5.568, 5.633], [0.708, 10.421, 5.572], [0.441, 3.035, 9.73], [4.964, 9.688, 5.632], [10.241, 6.297, 6.427], [1.336, 2.779, 5.529], [6.192, 2.753, 13.9], [4.448, 4.695, 11.204], [3.44, 1.927, 10.032], [3.11, 2.149, 11.613], [9.4, 0.468, 10.815], [3.208, 8.416, 12.333], [9.586, 5.498, 10.066], [2.011, 4.146, 6.161], [10.443, 9.859, 11.258], [1.316, 8.785, 7.659], [4.153, 4.334, 8.113], [1.614, 2.648, 11.98], [5.995, 3.208, 6.104], [0.04, 7.7, 5.649], [4.352, 5.691, 7.254], [5.387, 4.144, 14.352], [5.65, 2.724, 16.729], [7.597, 3.036, 5.998], [9.241, 5.176, 5.76], [3.071, 10.151, 9.276], [0.169, 3.019, 11.328], [6.718, 6.463, 10.942], [9.753, 3.099, 7.47], [7.878, 0.059, 11.234], [5.626, 4.54, 5.239], [3.855, 8.33, 7.553], [4.02, 8.399, 5.924], [4.667, 7.1, 5.188], [5.421, 1.825, 5.5], [1.115, 1.322, 7.68], [5.505, 0.497, 10.375], [2.792, 3.655, 7.515], [5.012, 0.698, 7.85], [2.661, 8.774, 8.576], [3.067, 4.83, 5.119], [6.029, 5.008, 11.23], [8.626, 5.834, 8.815], [4.07, 0.447, 18.248], [5.761, 5.583, 20.198], [2.244, 2.039, 23.879], [0.586, 8.084, 17.964], [4.059, 9.523, 19.741], [5.722, 6.258, 16.325], [7.494, 8.437, 23.452], [2.242, 5.851, 22.357], [0.494, 8.438, 23.455], [0.494, 3.187, 23.454], [7.494, 6.964, 22.064], [3.533, 3.028, 18.057], [0.493, 9.689, 21.87], [9.226, 0.31, 20.245], [0.494, 1.716, 22.065], [5.745, 7.292, 23.878], [0.494, 4.438, 21.872], [5.714, 6.853, 18.454], [9.242, 9.731, 23.826], [5.774, 0.329, 20.207], [2.223, 5.594, 20.2], [4.033, 8.216, 18.139], [9.243, 2.039, 23.878], [0.396, 2.807, 18.184], [3.994, 8.437, 23.456], [7.493, 1.714, 22.064], [5.808, 1.619, 18.377], [5.743, 5.85, 22.356], [5.725, 3.073, 19.752], [2.222, 1.25, 16.369], [3.989, 5.628, 18.326], [7.428, 5.519, 18.253], [2.243, 7.29, 23.881], [9.268, 8.31, 19.839], [5.742, 0.601, 22.354], [9.243, 7.29, 23.88], [9.264, 3.042, 20.16], [2.257, 8.326, 19.953], [3.991, 4.437, 21.873], [0.494, 9.39, 19.711], [7.493, 9.688, 21.869], [2.337, 6.897, 18.508], [3.992, 9.687, 21.871], [0.396, 0.276, 18.232], [2.241, 9.732, 23.829], [2.243, 0.602, 22.355], [0.494, 6.965, 22.065], [9.244, 0.602, 22.353], [5.743, 2.041, 23.879], [5.743, 4.482, 23.831], [3.62, 5.953, 11.82], [9.27, 5.588, 20.071], [7.493, 3.186, 23.455], [3.994, 1.715, 22.066], [5.766, 8.307, 19.959], [3.993, 6.963, 22.068], [7.491, 4.438, 21.871], [2.24, 4.482, 23.831], [7.523, 4.206, 19.779], [9.244, 5.851, 22.356], [7.485, 9.422, 19.708], [7.599, 2.902, 14.661], [7.825, 2.963, 18.071], [2.12, 1.614, 18.507], [3.909, 4.199, 19.738], [9.243, 4.48, 23.828], [2.162, 3.052, 20.072], [9.272, 1.637, 18.716], [5.744, 9.732, 23.828], [0.514, 4.239, 19.715], [9.222, 6.823, 18.317], [3.994, 3.186, 23.456], [1.069, 8.638, 12.608], [2.618, 7.157, 16.331], [3.616, 2.872, 15.877], [2.449, 4.7, 15.215], [0.733, 6.348, 15.667], [7.507, 0.403, 18.232], [7.043, 4.369, 16.303], [9.178, 6.307, 16.316], [4.076, 6.079, 14.972], [0.89, 8.555, 14.765], [3.887, 9.732, 14.738], [10.344, 2.289, 14.705], [7.483, 8.049, 18.088], [2.307, 9.451, 16.19], [3.382, 0.852, 12.562], [2.233, 0.331, 20.157], [0.664, 5.577, 18.099], [7.488, 8.581, 15.357]]}, "structure_after_r2SCAN": {"cell_angstrom": [10.5, 10.5, 29.0], "elements": "O O O O O Si O Si O O O O Si O Si O Si O Si O O O O Si O Si Si Si O Si O O O Si O Si Si O Si Si O O Si O O Si O Si O O O O O O O Si Si O O O O Si O O O O O O Si O O Si O O O O Hf O Hf Hf Hf Hf O O O O O O O Hf O O O O O O Hf O Hf Hf O O O O O O Hf O O O O Hf O Hf O O O Hf O Hf O O O O Hf O O O O O Hf Hf Hf O O Hf Hf O O Hf O Hf Hf Hf Dy O Dy O Dy O Dy O Dy O O Rb O Dy O O O Rb", "tags": "111010001010100110011111111010010001111111010010001100111010000001000010112111222221212221211121221211112122112121212222221122122212111112112112111111111111111111", "positions_angstrom": [[4.018, 3.366, 11.989], [2.871, 7.736, 9.871], [8.004, 6.302, 11.974], [7.817, 4.798, 7.885], [9.982, 4.163, 12.122], [1.522, 1.25, 6.135], [5.402, 3.393, 7.628], [4.64, 0.647, 6.266], [6.598, 2.066, 12.064], [2.52, 8.545, 5.315], [3.936, 4.582, 9.65], [1.077, 5.396, 6.615], [4.289, 0.679, 9.304], [9.558, 6.74, 7.846], [8.636, 4.002, 6.729], [9.4, 0.997, 9.104], [4.539, 0.314, 13.576], [3.071, 0.876, 6.021], [10.462, 2.067, 8.488], [5.848, 10.156, 12.794], [5.533, 7.548, 11.04], [7.426, 6.731, 9.462], [5.16, 1.724, 14.176], [9.539, 5.701, 11.692], [9.717, 1.635, 11.617], [3.875, 7.456, 11.176], [6.484, 0.524, 11.556], [1.106, 8.886, 6.032], [0.054, 6.683, 12.461], [4.436, 5.568, 5.633], [0.708, 10.421, 5.572], [0.447, 3.0, 9.727], [4.964, 9.688, 5.632], [10.241, 6.297, 6.427], [1.336, 2.779, 5.529], [6.368, 2.797, 13.568], [4.501, 4.658, 11.174], [3.478, 1.934, 9.959], [3.108, 2.12, 11.534], [9.379, 0.367, 10.621], [3.27, 8.296, 12.391], [9.582, 5.473, 10.066], [2.011, 4.146, 6.161], [10.449, 9.711, 10.772], [1.316, 8.785, 7.659], [4.153, 4.334, 8.113], [1.606, 2.561, 11.951], [5.995, 3.208, 6.104], [0.04, 7.7, 5.649], [4.352, 5.691, 7.254], [5.684, 4.267, 13.66], [5.547, 3.472, 16.155], [7.597, 3.036, 5.998], [9.241, 5.176, 5.76], [3.022, 10.172, 9.24], [0.158, 2.914, 11.316], [6.749, 6.436, 10.894], [9.753, 3.099, 7.47], [7.9, -0.104, 11.102], [5.626, 4.54, 5.239], [3.855, 8.33, 7.553], [4.02, 8.399, 5.924], [4.667, 7.1, 5.188], [5.421, 1.825, 5.5], [1.115, 1.322, 7.68], [5.489, 0.32, 10.299], [2.792, 3.655, 7.515], [5.012, 0.698, 7.85], [2.661, 8.774, 8.576], [3.067, 4.83, 5.119], [6.074, 4.96, 10.965], [8.626, 5.834, 8.815], [4.082, 1.138, 17.518], [5.726, 6.128, 19.402], [2.229, 2.581, 23.078], [0.475, 8.626, 17.292], [4.03, 10.124, 18.932], [5.762, 6.864, 15.528], [7.479, 8.978, 22.65], [2.227, 6.392, 21.555], [0.478, 8.979, 22.653], [0.479, 3.728, 22.653], [7.479, 7.505, 21.262], [3.267, 3.799, 17.173], [0.478, 10.23, 21.068], [9.266, 0.84, 19.433], [0.479, 2.257, 21.263], [5.73, 7.833, 23.077], [0.479, 4.98, 21.07], [5.708, 7.405, 17.663], [9.226, 10.272, 23.024], [5.806, 0.876, 19.398], [2.191, 6.119, 19.408], [3.934, 8.804, 17.355], [9.227, 2.581, 23.076], [0.353, 3.333, 17.37], [3.979, 8.978, 22.654], [7.477, 2.256, 21.262], [5.896, 2.166, 17.602], [5.728, 6.392, 21.555], [5.652, 3.608, 18.981], [2.283, 1.797, 15.557], [3.964, 6.259, 17.529], [7.359, 6.044, 17.501], [2.228, 7.832, 23.079], [9.222, 8.824, 19.123], [5.727, 1.143, 21.552], [9.228, 7.831, 23.078], [9.256, 3.569, 19.384], [2.219, 8.887, 19.22], [3.976, 4.978, 21.072], [0.452, 9.945, 18.95], [7.478, 10.229, 21.067], [2.288, 7.46, 17.807], [3.976, 10.228, 21.069], [0.442, 0.762, 17.33], [2.226, 10.273, 23.027], [2.228, 1.143, 21.553], [0.479, 7.506, 21.264], [9.228, 1.143, 21.552], [5.728, 2.582, 23.077], [5.728, 5.024, 23.029], [3.709, 5.938, 11.752], [9.249, 6.108, 19.275], [7.478, 3.728, 22.653], [3.978, 2.256, 21.264], [5.742, 8.874, 19.115], [3.978, 7.505, 21.266], [7.476, 4.979, 21.07], [2.225, 5.023, 23.03], [7.458, 4.729, 19.016], [9.228, 6.392, 21.554], [7.483, 9.948, 18.911], [7.737, 2.933, 14.374], [7.767, 3.464, 17.36], [2.144, 2.198, 17.662], [3.873, 4.762, 18.909], [9.228, 5.021, 23.026], [2.154, 3.57, 19.307], [9.263, 2.185, 17.936], [5.729, 10.274, 23.026], [0.505, 4.73, 18.943], [9.179, 7.33, 17.593], [3.978, 3.728, 22.654], [1.053, 8.632, 12.21], [2.258, 7.766, 15.674], [3.665, 3.536, 15.058], [2.62, 5.414, 14.498], [0.703, 6.412, 15.063], [7.564, 0.91, 17.421], [7.092, 4.916, 15.525], [9.09, 6.567, 15.605], [3.932, 7.214, 14.48], [0.584, 9.34, 14.105], [3.871, 9.792, 14.58], [10.186, 1.888, 14.447], [7.51, 8.572, 17.288], [1.871, 10.005, 15.696], [3.457, 0.809, 12.408], [2.197, 0.881, 19.328], [0.651, 6.078, 17.313], [7.842, 8.846, 14.509]]}, "notes_on_the_results": {"known_limit": "Where our DFT code holds a lanthanide's 4f shell in the core, it uses pslibrary's PAW files with an added f projector. That projector was set by agreement with VASP, so a repeat in VASP isn't wholly independent. "}, "run_times": ["melt and quench of 2 cells with the learned potential PET-MAD, 64 runs (162 atoms): 2,013 to 7,165 s each on 4 vCPUs (AMD EPYC, Intel Xeon).", "r²SCAN relaxation in our DFT code, 127 runs (162 atoms): 134 to 1,082 s each on 16 vCPUs (AMD EPYC, Intel Xeon).", "HSE06 single point in our DFT code, 4 runs (162 atoms): 441 to 840 s each on 16 vCPUs (AMD EPYC, Intel Xeon)."]}